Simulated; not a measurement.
{"formula": "Na3VCl6", "space_group": "C2", "property": "electric field gradients and quadrupole couplings", "method": {"name": "r²SCAN+U+rVV10 (U = 1 eV on V)", "program": "dft", "known_error": "In our tests on 74 crystals, none a known magnet or with a U, 83 quadrupole couplings lay typically 10% from the measured ones, but small ones can be far off, and in four salts with nearly degenerate d orbitals Fe's Mössbauer splittings were mostly 1.6 to 3 times too large."}, "notes": ["The gradients are for atoms at rest. Vzz is the tensor's principal value of largest size. A coupling is the size of eQVzz/h, for the isotope's tabulated quadrupole moment Q (Stone, IAEA, INDC(NDS)-0833, 2021). A site's number counts its element's sites in the structure's order.", "The gradients are those of the magnetic state, whose order, uneven filling of the orbitals or slight distortion can give a site a gradient or an asymmetry that the structure's symmetry forbids. Where it makes a site's atoms differ, the largest is given. An NQR line leaves out the hyperfine field of that order, which would split it.", "The remaining notes are on the crystal's structure and ground state.", "In our tests on five chlorides and bromides, the gap in r²SCAN with a U was up to 1.5 eV too narrow.", "r²SCAN+U+rVV10 can choose the wrong magnetic order, or give one to a crystal that really has none."], "caution": "The crystal's structure or ground state is in some doubt; see the notes after the results.", "values": {"sites": {"Na1": {"Vzz_1e21_V_per_m2": 0.32, "asymmetry": 0.4, "isotope": "23Na", "quadrupole_coupling_size_MHz": 0.805, "highest_NQR_line_MHz": 0.413}, "Na2": {"Vzz_1e21_V_per_m2": 0.42, "asymmetry": 0.38, "isotope": "23Na", "quadrupole_coupling_size_MHz": 1.05, "highest_NQR_line_MHz": 0.536}, "Na3": {"Vzz_1e21_V_per_m2": -0.33, "asymmetry": 0.69, "isotope": "23Na", "quadrupole_coupling_size_MHz": 0.822, "highest_NQR_line_MHz": 0.442}, "V": {"Vzz_1e21_V_per_m2": 7.5, "asymmetry": 0.19, "isotope": "51V", "quadrupole_coupling_size_MHz": 9.44, "highest_NQR_line_MHz": 2.01}, "Cl1": {"Vzz_1e21_V_per_m2": 8.24, "asymmetry": 0.3, "Vzz_axis": "towards a neighbouring V", "isotope": "35Cl", "quadrupole_coupling_size_MHz": 16.3, "highest_NQR_line_MHz": 8.26}, "Cl2": {"Vzz_1e21_V_per_m2": 8.07, "asymmetry": 0.31, "Vzz_axis": "towards a neighbouring V", "isotope": "35Cl", "quadrupole_coupling_size_MHz": 15.9, "highest_NQR_line_MHz": 8.09}, "Cl3": {"Vzz_1e21_V_per_m2": 9.84, "asymmetry": 0.13, "Vzz_axis": "towards a neighbouring V", "isotope": "35Cl", "quadrupole_coupling_size_MHz": 19.4, "highest_NQR_line_MHz": 9.74}}}, "structure": {"cell": {"a": 6.736, "b": 11.388, "c": 6.604, "beta": 110.66}, "sites": [["Na", "2a", 0, 0, 0], ["Na", "2a", 0, 0.3279, 0], ["Na", "2b", 0, 0.8422, 0.5], ["V", "2a", 0, 0.6613, 0], ["Cl", "4c", 0.2232, 0.8103, 0.2266], ["Cl", "4c", 0.2131, 0.6633, 0.7753], ["Cl", "4c", 0.2281, 0.512, 0.2268]], "relaxed_in": "r²SCAN+U+rVV10 (U = 1 eV on V)", "starting_structure": "a calculated one, made by putting other elements into a structure from the Materials Project or the Crystallography Open Database and relaxing it with the learned potential PET-OMat"}, "ground_state": {"method": "r²SCAN+U+rVV10", "program": "dft", "energy_above_hull_meV_per_atom": 20, "magnetic_order": "ferromagnetic", "kind_of_order_is_decided_in_this_method": false}, "notes_on_the_results": {"notes": ["By Löwdin's projections, Cl1's p orbital along the axis of Vzz holds 1.77 electrons, and the two across it 1.92 each on average; Cl2's p orbital along the axis of Vzz holds 1.77 electrons, and the two across it 1.92 each on average; Cl3's p orbital along the axis of Vzz holds 1.77 electrons, and the two across it 1.93 each on average. These counts move charge from anions to cations, so they compare only between sites with like neighbours, and to about 0.03 electron. In our tests an imbalance of under 0.2 electron followed the gradient poorly.", "The remaining notes are on the crystal's structure and ground state.", "Another structure of this formula, one built by analogy in space group P-31c, lies 13 meV per atom below the crystal.", "The magnetic order is undecided, since the lowest states are too close to rank with confidence.", "The gap depends on the order: in r²SCAN+U+rVV10 and on the same k-points, another state, with opposed spins and no net moment, has a gap that is 0.16 eV wider.", "The electrons with a U may settle in several states, and this is the lowest that a search found in this cell."]}, "run_times": {"this_property": ["r²SCAN+U+rVV10 single point with electric field gradients (10 atoms, 192 k-points, spin-polarised): 31 s on 16 vCPUs (Intel Xeon).", "r²SCAN+U+rVV10 single point (10 atoms, 192 k-points, spin-polarised): 67 s on 16 vCPUs (Intel Xeon).", "Together these used 26 vCPU-minutes."]}}